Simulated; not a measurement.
{"formula": "La2Ag3Zn2", "space_group": "Cmcm", "property": "electric field gradients and quadrupole couplings", "method": {"name": "r²SCAN", "program": "dft", "known_error": "In our tests on 74 crystals, 83 quadrupole couplings of various elements lay typically 10% from the measured ones, and within 25% four times in five, though small ones can be far off."}, "notes": ["The gradients are for atoms at rest. Vzz is the tensor's principal value of largest size. A coupling is the size of eQVzz/h, for the isotope's tabulated quadrupole moment Q (Stone, IAEA, INDC(NDS)-0833, 2021). A site's number counts its element's sites in the structure's order."], "caution": "Some of these results are doubtful; see the notes after them.", "structure": {"cell": {"a": 4.423, "b": 19.833, "c": 7.359}, "sites": [["La", "4c", 0, 0.0619, 0.25], ["La", "4c", 0, 0.837, 0.25], ["Ag", "4c", 0, 0.2238, 0.25], ["Ag", "8f", 0, 0.4362, 0.0642], ["Zn", "8f", 0, 0.3103, 0.5663]], "relaxed_in": "r²SCAN", "starting_structure": "a calculated one from the Alexandria database"}, "values": {"sites": {"La1": {"Vzz_1e21_V_per_m2": 1.43, "asymmetry": 0.77, "Vzz_axis": "along c", "isotope": "139La", "quadrupole_coupling_size_MHz": 7.14, "highest_NQR_line_MHz": 1.43}, "La2": {"Vzz_1e21_V_per_m2": -7.45, "asymmetry": 0.7, "Vzz_axis": "along a", "isotope": "139La", "quadrupole_coupling_size_MHz": 37.1, "highest_NQR_line_MHz": 7.54}, "Ag1": {"Vzz_1e21_V_per_m2": 10.7, "asymmetry": 0.33}, "Ag2": {"Vzz_1e21_V_per_m2": -11.6, "asymmetry": 0.72}, "Zn": {"Vzz_1e21_V_per_m2": -3.14, "asymmetry": 0.59, "isotope": "67Zn", "quadrupole_coupling_size_MHz": 9.25, "highest_NQR_line_MHz": 2.62}}}, "ground_state": {"method": "r²SCAN", "program": "dft", "energy_above_hull_meV_per_atom": 52, "magnetic_order": "none"}, "notes_on_the_results": {"notes": ["At Ag1, Ag2 and Zn, a coarser mesh of k-points may change the gradient by up to a quarter, or by 0.04 × 10²¹ V/m² where it is small."]}, "run_times": {"this_property": ["r²SCAN single point with electric field gradients, 2 runs (14 atoms): 19 s (320 k-points) and 49 s (756 k-points) on 16 vCPUs (Intel Xeon)."]}}